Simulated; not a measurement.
{"formula": "Y4PtAl3", "space_group": "Pmm2", "property": "magnetic moments under pressure", "method": {"name": "r²SCAN, from cells of slightly less and more volume with the shape and atoms relaxed, at 0 K", "program": "dft", "known_error": "In our tests of r²SCAN on three strongly magnetic metals, the net moment's fall with pressure was within 12% of the measured one in two of them, but three times too small in YFe₂, and in 29 crystals whose d ln m/d ln V was 1 or more, another meta-GGA found no magnetic order in half, and typically differed by a factor of two in the rest."}, "notes": ["The values leave out spin–orbit coupling."], "caution": "The crystal's structure or ground state is in some doubt; see the notes after the results.", "values": {"log_moment_slope_with_log_volume": -2.94, "hydrostatic_bulk_modulus_GPa": 68.2}, "structure": {"cell": {"a": 3.881, "b": 4.393, "c": 11.329}, "sites": [["Y", "1a", 0, 0, 0], ["Y", "1b", 0, 0.5, 0.3143], ["Y", "1c", 0.5, 0, 0.5276], ["Y", "1d", 0.5, 0.5, 0.8017], ["Pt", "1a", 0, 0, 0.7314], ["Al", "1b", 0, 0.5, 0.5916], ["Al", "1c", 0.5, 0, 0.2271], ["Al", "1d", 0.5, 0.5, 0.0908]], "relaxed_in": "r²SCAN", "starting_structure": "a calculated one from the Alexandria database"}, "ground_state": {"method": "r²SCAN", "program": "dft", "energy_above_hull_meV_per_atom": 38, "magnetic_order": "ferromagnetic", "kind_of_order_is_decided_in_this_method": false}, "notes_on_the_results": {"notes": ["With 2% less and more volume (steps of 0.02 in ln V), and the shape and atoms relaxed, in the same magnetic order, the pressure changes by +1.42 and −1.31 GPa, which is a bulk modulus of 68.2 GPa. Each 1% of volume changes a by 0.62%, b by 0.20% and c by 0.17%.", "The integral of the spin density's size, which is 0.08 μB per atom, changes by +6.03% when squeezed and by −5.75% when stretched, so d ln m/d ln V is −2.94. The net moment changes by +0.045 and −0.038 μB per formula unit.", "The remaining notes are on the crystal's structure and ground state.", "The magnetic order is undecided, since a rougher run with opposed spins, which are slight within the atomic spheres, ended near or below parallel spins and wasn't followed up. DFT often gives a metal weak moments that the real one lacks, so this one's may not be real."]}, "run_times": {"this_property": ["r²SCAN relaxation in a fixed cell, 6 runs (8 atoms, 432 k-points, spin-polarised): from 31 s (1 step) to 80 s (4 steps) on 16 vCPUs (AMD EPYC), summing to 6.7 min."]}}